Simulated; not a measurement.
{"formula": "ZnGaAsS", "space_group": "R3m", "property": "doping limits", "method": {"name": "r²SCAN supercells of the charged native defects, at one k-point, relaxed in VASP, given their energies by single points in our DFT code, corrected for their size, and set against HSE06's band edges", "program": "VASP 6.6.1 for the supercells' structures, with our DFT code for their energies, our DFT code for the band edges and the permittivity, and pydefect 0.10.1 for the correction", "known_error": "Where two crystals' limits differed by 0.75 eV or more, the one with the lower value had reached the higher measured carrier density in 26 of 26 p-type pairs, mostly against three oxides, and 36 of 47 n-type ones, and in wide gaps the limits can be too hopeful by 0.7 eV or more. Those tests had VASP's energies for the supercells, and not our DFT code's. The cells weren't relaxed again in our DFT code, which would usually change the energies only slightly."}, "notes": ["The limits are from vacancies of Zn, Ga, As and S; interstitial Zn, Ga, As and S; the antisites S on As, S on Zn, S on Ga, As on Zn, As on Ga, Zn on S, Zn on As, Ga on S, Ga on Zn, As on S, Zn on Ga and Ga on As. Net charges are in brackets, with any spin. With its electrons paired, each is taken at its usual charges, or, if it has none, at growing charges of both signs, up to one that is too great for it, and beyond 4 only as far as its ions' full charges lead. Unpaired electrons are tried where one of those states has a level for them. A listed state needn't be the defect's stable one anywhere in the gap, and at a high charge may include carriers that the host traps beside it. The supercell has 48 atoms, and its images lie 10.4 Å apart. There, at one mean-value k-point, away from Γ, VASP relaxed 118 defect structures with PBEsol, and then, with r²SCAN, each defect's best at each charge that it held. A relaxation stops, often at its first step in the second functional, once it is predicted to gain under 4 meV more in the first or 8 meV in the second, and that gain is counted. One that runs out of steps may have up to 50 meV left. The size correction (after Kumagai and Oba) uses a static permittivity of 10.7 to 11.1 by axis.", "A limit is the Fermi level at which the first of these native defects costs nothing, and says nothing of whether a dopant dissolves or is shallow.", "The remaining notes are on the crystal's structure and ground state.", "The gap in r²SCAN is typically 20 to 30% too narrow, by our tests."], "values": {"host_band_gap_eV": 1.92, "p_type_limit_above_valence_band_eV": -0.3, "n_type_limit_below_conduction_band_eV": 0.31, "growth_for_these_limits": "the best for each doping"}, "structure": {"cell": {"a": 3.922, "c": 19.163}, "sites": [["Zn", "3a", 0, 0, 0], ["Ga", "3a", 0, 0, 0.4974], ["As", "3a", 0, 0, 0.8732], ["S", "3a", 0, 0, 0.3748]], "relaxed_in": "r²SCAN", "starting_structure": "a calculated one, made by putting other elements into a structure from the Materials Project or the Crystallography Open Database and relaxing it with the learned potential PET-OMat"}, "ground_state": {"method": "r²SCAN", "program": "our DFT code", "energy_above_hull_meV_per_atom": 40, "magnetic_order": "none"}, "notes_on_the_results": {"notes": ["Aligned by the mean electrostatic potential, HSE06's valence-band top lies 0.21 eV below r²SCAN's, and its conduction-band bottom 0.23 eV above r²SCAN's, whose gap is 1.48 eV with the supercell's settings. The chemical potentials are bounded by the crystal's competing phases, calculated in our DFT code with r²SCAN at 0 K. Any lower form of its own formula is ignored. These energies put the crystal 40 meV per atom above its competing phases of other formulas, so it is taken as level with them, which narrows the chemical potentials' range or fixes them.", "The formation energies and limits are from single points in our DFT code with r²SCAN, at the same k-point, on the structures that VASP relaxed in that functional. The elements' energies are our DFT code's too, as the chemical potentials are. The structures, the spins and the orbitals that decide which states count are VASP's. So are r²SCAN's own gap and band edges above.", "p-type limit: −0.30 eV, counted from the valence-band top into the gap, and so inside the band. Only with the Fermi level there would S on As (+) cost nothing. This is with chemical potentials, counted from the elements at 0 K, of −0.22 eV for Zn, −0.68 eV for Ga, −0.23 eV for As and −1.75 eV for S, in equilibrium with solid GaAs from the Materials Project, solid ZnS from the Materials Project, solid Zn₃As₂ from the Materials Project and solid ZnAs₂ from the Materials Project.", "In that growth, with the Fermi level at the valence-band top, the formation energies, in the order in which the donors would pin it, are 0.30 eV for S on As (+), 0.40 eV for Ga on Zn (+), 0.95 eV for As on Ga (2+), 1.13 eV for the S vacancy (2+), 1.68 eV for Zn on S (2+), 2.55 eV for the As vacancy (3+), 2.55 eV for Ga on S (3+), 3.22 eV for Zn on As (3+), 1.29 eV for As on Ga (+, spin 1/2), 2.61 eV for Ga on S (2+, spin 1/2), 2.61 eV for interstitial Ga (2+, spin 1/2), 2.78 eV for Zn on As (2+, spin 1/2), 2.81 eV for the As vacancy (2+, spin 1/2), 1.77 eV for the S vacancy (+, spin 1/2), 3.75 eV for interstitial As (2+, spin 1/2), 2.11 eV for interstitial Zn (+, spin 1/2), 2.18 eV for Zn on S (+, spin 1/2), 2.46 eV for As on Zn (+), 2.51 eV for the As vacancy (+), 2.70 eV for Ga on S (+), 2.79 eV for Zn on As (+) and 3.40 eV for S on Ga (+). The energy of interstitial As (+) isn't given, since its structure may not be the lowest. The energy of interstitial Ga (+) isn't given, since its structure may not be the lowest. The energy of interstitial As (3+) isn't given, since its structure may not be the lowest. The energy of interstitial Ga (3+) isn't given, since its structure may not be the lowest. The energy of interstitial Zn (2+) isn't given, since its structure may not be the lowest. Where a defect costs more at a greater charge, by these energies it never takes that charge with the Fermi level in the gap. S on As (+) has 3 Ga at 2.42 Å and 1 Zn at 2.47 Å, where As had 3 Ga at 2.41 Å and 1 Zn at 2.43 Å.", "n-type limit: 0.31 eV, counted from the conduction-band bottom into the gap. With the Fermi level there, As on S (−) and the Zn vacancy (2−) cost nothing. This is with chemical potentials, counted from the elements at 0 K, of −0.46 eV for Zn, −0.05 eV for Ga, −0.85 eV for As and −1.50 eV for S, in equilibrium with solid GaAs from the Materials Project, solid ZnS from the Materials Project and solid GaS from the Materials Project.", "In that growth, with the Fermi level at the conduction-band bottom, the formation energies, in the order in which the acceptors would pin it, are −0.31 eV for As on S (−), −0.63 eV for the Zn vacancy (2−), −0.21 eV for Zn on Ga (−), 0.20 eV for Ga on As (2−), 0.64 eV for the Ga vacancy (3−), 1.23 eV for the As vacancy (3−), 1.93 eV for the As vacancy (4−, spin 1/2), 1.16 eV for the Ga vacancy (2−, spin 1/2), 1.89 eV for Ga on S (3−), 1.28 eV for the As vacancy (2−, spin 1/2), 2.00 eV for the S vacancy (3−, spin 1/2), 2.11 eV for Zn on As (3−), 1.49 eV for the S vacancy (2−), 1.65 eV for Ga on S (2−, spin 1/2), 0.86 eV for Ga on As (−, spin 1/2), 0.88 eV for Ga on Zn (−), 2.00 eV for Zn on As (2−, spin 1/2), 4.18 eV for Zn on S (4−), 3.59 eV for Zn on S (3−, spin 1/2), 2.88 eV for Zn on S (2−), 1.50 eV for the As vacancy (−), 1.99 eV for Ga on S (−), 2.11 eV for the S vacancy (−, spin 1/2), 2.21 eV for Zn on As (−), 4.70 eV for interstitial As (2−, spin 1/2), 2.91 eV for Zn on S (−, spin 1/2) and 3.69 eV for interstitial S (−, spin 1/2). The energy of interstitial As (−) isn't given, since its structure may not be the lowest. The energy of interstitial As (3−) isn't given, since its structure may not be the lowest. The energy of interstitial S (2−) isn't given, since its structure may not be the lowest. Where a defect costs more at a greater charge, by these energies it never takes that charge with the Fermi level in the gap. As on S (−) has 1 Ga at 2.36 Å and 3 Zn at 2.39 Å, where S had 1 Ga at 2.35 Å and 3 Zn at 2.40 Å.", "S on Zn (4+), S on Zn (2+), S on Zn (3+), S on Zn (+), S on Ga (3+), S on Ga (2+), As on Zn (3+), As on Zn (2+), Zn on S (4+), Zn on S (3+), Zn on As (5+), Zn on As (4+), Ga on S (5+) and Ga on S (4+) are left out, since each doesn't hold that charge here, and takes electrons from the valence band or from distant atoms. Whether a defect holds a charge was tested only in PBEsol or r²SCAN, so a state that is left out might be held with the Fermi level between r²SCAN's band edge and HSE06's. The p-type limit lies beyond r²SCAN's own band edge, so such a state could pin the Fermi level sooner."]}, "run_times": {"this_property": ["Our DFT code, r²SCAN single point, 59 runs: from 7 s (4 atoms, 108 k-points) to 51 s (48 atoms, 1 k-point, spin-polarised, charged cell) on 4 vCPUs (Intel Xeon), summing to 25 min.", "Our DFT code, HSE06 single point with band energies (4 atoms, 196 k-points, bands at 1 k-point): 32 s on 16 vCPUs (AMD EPYC).", "Our DFT code, r²SCAN single point with band energies (4 atoms, 256 k-points, bands at 4 k-points): 6 s on 4 vCPUs (AMD EPYC).", "Our DFT code, r²SCAN DFPT Γ-point phonons, permittivity and Born charges with their ground state (4 atoms, 256 k-points, 864-point k-mesh for the density and further k-points of its own for the field's response): 91 s on 4 vCPUs (AMD EPYC).", "pydefect, finite-size charge corrections, 175 runs: 2 to 4 s each on 4 vCPUs (AMD EPYC), summing to 6.8 min.", "Its runs, timed or not, include those on the perfect crystal, and any on an element, but not those behind its hull of competing phases."]}}